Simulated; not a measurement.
{"property": "core-level binding energies and their shifts (XPS)", "surface": "bare MgO(100)", "species": "Hacac (acetylacetone (enol)), adsorbed whole. 2 of its O are each bonded to 1 Mg of the surface.", "structure_from": "r²SCAN+rVV10 in our DFT code relaxed it, after a search with a learned potential. It's the lowest structure found in which the adsorbate stays whole, but the search also met a lower product of a reaction. In that functional it lies at -0.96 eV from the clean slab and the free adsorbate.", "series": ["Core levels after adsorption of Hacac on bare oxides, changing the oxide"], "slab": "The slab was cut from the bulk crystal, with 3 planes, of which the lowest is held. Its back is bare and relaxed. Here its cell has 48 Mg, 50 O, 5 C and 8 H in all, on 1.41 nm², which makes 0.71 of the added species per nm².", "definition": "A binding energy is the energy that takes one electron out of that atom's core shell, with the other electrons relaxed and the nuclei held, as in the main line of an X-ray photoelectron spectrum (XPS). It counts from the clean face's vacuum level, with the substrate's own lines held where they are on the clean face, as spectra are aligned in practice. A measured spectrum counts from the sample's Fermi level, and so lies several eV lower, so it's the distances between the lines here, the substrate's included, that compare with one. A shift is this line less the other, so that a positive one is a higher binding energy. Its initial-state part is the change in the depth of the shell's Kohn–Sham level without a hole, and its final-state part is the rest, which is negative where the hole is better screened. Satellites, multiplets and vibrations are left out.", "method": "Plane-wave PAW DFT in VASP 6.6.1, in r²SCAN, HSE06 and PBEsol, all on that one structure, with a cutoff of 450 eV, real-space projectors, Gaussian smearing of 0.05 eV, the Γ point, and the Coulomb kernel cut off across the vacuum. The PAW files are Mg_GW, O, C and H. Each energy is the difference of two self-consistent total energies, with and without the hole (ΔSCF). The hole is spherical and has no spin, and the rest of the core is frozen. The runs have no spin. The electron leaves the slab. Our own classical correction turns the thin slab, with a hole in every cell, into a thick solid with one hole. It treats the hole as a charge in a layered dielectric (after Komsa and Pasquarello, Phys. Rev. Lett. 110, 095505, 2013), whose permittivity is the slab's own answer to a field in r²SCAN. With a hole the bands' fillings are held, with few or no empty bands, so VASP's warnings of too few bands and of their order are expected. The energy is minimised until a step gains under 3 meV, or for at most 16 steps (twice, if those still gain over 30), in PBEsol from the ground state's orbitals, and then in each other functional from the last one's. That aims at the state which grows out of the ground state, though where the hole pulls an empty level down, electrons can drift into it. Charges are Bader's, from critic2, and count the hole's own. They're only a rough guide to a shift, since a hole makes its atom's basin swell, and the border between two atoms of one element moves easily. So a species' gain of Bader electrons overstates what the hole draws from the slab, most of all where its atom is bonded to the surface. A bond here is a distance within about 0.4 Å of the sum of two covalent radii.", "scale": "The calculation gives only differences, so each functional is made to match one measured line of each element, which no shift depends on: O 1s at 539.9 eV in H2O gas (as given by Ozaki et al., 2016); C 1s at 290.84 eV in CH4 gas (as given by Wang and Chong, 2025); Mg 2p3/2 at 49.5 eV from the Fermi level in magnesium (as given by the X-Ray Data Booklet), with HSE06 made to match r²SCAN on MgCp2 gas instead. ", "known_errors": "Our lab check was on OH, water and small molecules on oxides, half of them on TiO₂. r²SCAN missed 14 measured shifts between two lines of one element in one sample by 0.30 eV on average, or 11% of their mean size (HSE06 by 0.31 eV and PBEsol by 0.29 eV), and by 1.1 at most, and had the right sign in 14 of the 14 of 0.2 eV or more. It missed 4 distances between lines of unlike elements by 0.34 eV on average, or 0.16% (HSE06 by 0.26 eV and PBEsol by 0.53 eV), and by 0.5 at most. That met our own marks. The scale of Mg is set in a metallic crystal, and carries over to other materials less well. On such scales r²SCAN's binding energies of gases were off from measurements by -0.1 to +0.1 eV for Sn, -1.2 to -0.3 eV for Ti, -1.1 to -0.3 eV for Cr, +0.3 to +0.4 eV for Fe and +0.2 to +0.9 eV for Co (at most 0.3%), and no other element was tested. A distance between such a line and another element's has that error too, and shifts between like compounds should be surer. On the molecules by which we chose the PAW files, r²SCAN's shifts differed on average from those of all-electron PySCF, whose whole core relaxes, by 0.03 eV for O (2%; 8 molecules; 0.05 eV in the final-state part alone), 0.05 eV for C (1%; 10 molecules; 0.03 eV in the final-state part alone) and 0.29 eV for Mg (12%; 4 molecules; 0.07 eV in the final-state part alone). In tests on a few insulators and semiconductors, a line moved by 0.03 eV on average and 0.16 at most with the holes twice as far apart, at the same coverage (21 holes, in PBEsol); by 0.03 eV on average and 0.10 at most with a thicker slab (9 holes, in PBEsol); by 0.01 eV on average and 0.08 at most with a finer k-mesh (15 holes, in PBEsol); by 0.03 eV on average and 0.13 at most with a cutoff of 600 eV and exact projectors (9 holes, in r²SCAN). Between our thin slabs of one compound, the distance of the substrate's own lines from each other varies by up to about 0.4 eV (0.7 in SrTiO₃). No shift of a surface species from a free molecule was checked against measurements, and such a one also has the error of the face's vacuum level. The lines are for this coverage, and include the field of the species in the other cells. In three PBEsol tests outside metals, a quarter of the coverage moved a line by 0.14 to 0.37 eV, or 14 to 27% of the species' change to the vacuum level. A line also depends on its structure: bonds 0.02 Å shorter moved one molecule's Hf 4f by 0.22 eV.", "substrate": {"about": "Its own lines are of a hole on one atom near the clean slab's middle, which is only 2 Å under its outermost atoms, moved by their initial-state shifts to the mean of that element's atoms there.", "binding_energy_eV": {"Mg 2p3/2": {"r²SCAN": 53.14, "HSE06": 53.14, "PBEsol": 53.01}, "O 1s": {"r²SCAN": 533.87, "HSE06": 533.69, "PBEsol": 534.04}}, "electronic_permittivity_in_the_slab's_middle_in_r²SCAN": 3.2, "change_of_the_vacuum_level_from_the_clean_face's_in_r²SCAN_eV": -0.64}, "lines": [{"line": "O 1s", "atom": "O1", "which_is": "O in Hacac, bonded to C, and to Mg of the surface", "atoms_like_it_with_itself": 1, "bond_lengths_ang": {"C": [1.26], "surface Mg": [2.24]}, "hydrogen_bonds": ["accepted from O, 1.51 Å from the H"], "height_over_the_clean_face's_outermost_heavy_atom_ang": 2.3, "doubt": "Its energy was slow to settle, probably as electrons drifted into a level that the hole pulls down. So every functional's value may include some or all of that transfer, and a measured line may be split, or lie higher. ", "binding_energy_eV": {"r²SCAN": 537.07, "HSE06": 537.06, "PBEsol": 537.12}, "shifts": [{"from": "the substrate's own line", "eV": {"r²SCAN": 3.2, "HSE06": 3.36, "PBEsol": 3.08}, "initial-state_part_in_r²SCAN_eV": 3.01, "final-state_part_in_r²SCAN_eV": 0.19}, {"from": "free Hacac's O bonded to C", "eV": {"r²SCAN": -0.14, "HSE06": -0.13, "PBEsol": -0.21}, "initial-state_part_in_r²SCAN_eV": 0.85, "final-state_part_in_r²SCAN_eV": -0.99}], "in_r²SCAN": {"bader_charge_without_and_with_the_hole_e": [-1.24, -0.74], "species'_gain_of_bader_electrons_with_the_hole": 0.15, "correction_for_the_hole's_images_already_included_eV": 2.24}}, {"line": "C 1s", "atom": "C2", "which_is": "C in Hacac, bonded to O and 2 C", "atoms_like_it_with_itself": 2, "bond_lengths_ang": {"O": [1.26], "C": [1.42, 1.49]}, "height_over_the_clean_face's_outermost_heavy_atom_ang": 3.0, "binding_energy_eV": {"r²SCAN": null, "HSE06": null, "PBEsol": null}, "in_r²SCAN": {"range_of_the_like_atoms'_initial-state_shifts_from_this_one_eV": [0.0, 0.1]}}, {"line": "O 1s", "atom": "O3", "which_is": "O in Hacac, bonded to H and C, and to Mg of the surface", "atoms_like_it_with_itself": 1, "bond_lengths_ang": {"H": [1.03], "C": [1.32], "surface Mg": [2.34]}, "hydrogen_bonds": ["donated to O, 1.51 Å from the H"], "height_over_the_clean_face's_outermost_heavy_atom_ang": 2.3, "doubt": "Its energy was slow to settle, probably as electrons drifted into a level that the hole pulls down. So every functional's value may include some or all of that transfer, and a measured line may be split, or lie higher. ", "binding_energy_eV": {"r²SCAN": 538.61, "HSE06": 538.59, "PBEsol": 538.56}, "shifts": [{"from": "the substrate's own line", "eV": {"r²SCAN": 4.74, "HSE06": 4.9, "PBEsol": 4.52}, "initial-state_part_in_r²SCAN_eV": 4.17, "final-state_part_in_r²SCAN_eV": 0.57}, {"from": "free Hacac's O bonded to H and C", "eV": {"r²SCAN": -0.08, "HSE06": -0.07, "PBEsol": -0.16}, "initial-state_part_in_r²SCAN_eV": 0.95, "final-state_part_in_r²SCAN_eV": -1.03}], "in_r²SCAN": {"bader_charge_without_and_with_the_hole_e": [-1.27, -0.79], "species'_gain_of_bader_electrons_with_the_hole": 0.14, "correction_for_the_hole's_images_already_included_eV": 2.24}}, {"line": "C 1s", "atom": "C4", "which_is": "C in Hacac, bonded to 3 H and C", "atoms_like_it_with_itself": 2, "bond_lengths_ang": {"H": [1.09, 1.09, 1.1], "C": [1.49]}, "height_over_the_clean_face's_outermost_heavy_atom_ang": 3.4, "binding_energy_eV": {"r²SCAN": 290.46, "HSE06": 290.54, "PBEsol": 290.4}, "shifts": [{"from": "free Hacac's C bonded to 3 H and C (the one at 290.88 eV in r²SCAN, 1.50 Å from its heavy neighbour)", "eV": {"r²SCAN": -0.42, "HSE06": -0.4, "PBEsol": -0.48}, "initial-state_part_in_r²SCAN_eV": 0.52, "final-state_part_in_r²SCAN_eV": -0.94}], "in_r²SCAN": {"bader_charge_without_and_with_the_hole_e": [-0.02, -1.14], "species'_gain_of_bader_electrons_with_the_hole": 0.1, "range_of_the_like_atoms'_initial-state_shifts_from_this_one_eV": [0.0, 0.2], "correction_for_the_hole's_images_already_included_eV": 2.35}}, {"line": "C 1s", "atom": "C5", "which_is": "C in Hacac, bonded to H and 2 C", "atoms_like_it_with_itself": 1, "bond_lengths_ang": {"H": [1.08], "C": [1.37, 1.42]}, "height_over_the_clean_face's_outermost_heavy_atom_ang": 3.5, "doubt": "Its energy was slow to settle, probably as electrons drifted into a level that the hole pulls down. So every functional's value may include some or all of that transfer, and a measured line may be split, or lie higher. ", "binding_energy_eV": {"r²SCAN": 289.98, "HSE06": 290.04, "PBEsol": 290.01}, "shifts": [{"from": "free Hacac's C bonded to H and 2 C", "eV": {"r²SCAN": -0.16, "HSE06": -0.12, "PBEsol": -0.23}, "initial-state_part_in_r²SCAN_eV": 0.79, "final-state_part_in_r²SCAN_eV": -0.95}], "in_r²SCAN": {"bader_charge_without_and_with_the_hole_e": [-0.1, -1.27], "species'_gain_of_bader_electrons_with_the_hole": 0.15, "correction_for_the_hole's_images_already_included_eV": 2.32}}, {"line": "Mg 2p3/2", "atom": "Mg6", "which_is": "surface Mg bonded to 5 O, and to O of the species", "atoms_like_it_with_itself": 2, "bond_lengths_ang": {"O": [2.1, 2.12, 2.12, 2.13, 2.17], "species O": [2.24]}, "height_over_the_clean_face's_outermost_heavy_atom_ang": 0.1, "binding_energy_eV": {"r²SCAN": 53.72, "HSE06": 53.78, "PBEsol": 53.6}, "shifts": [{"from": "the substrate's own line", "eV": {"r²SCAN": 0.57, "HSE06": 0.63, "PBEsol": 0.59}, "initial-state_part_in_r²SCAN_eV": 0.38, "final-state_part_in_r²SCAN_eV": 0.19}], "in_r²SCAN": {"bader_charge_without_and_with_the_hole_e": [1.69, 2.29], "correction_for_the_hole's_images_already_included_eV": 1.96}}], "agreement_of_the_functionals": {"shifts_whose_sign_they_agree_on": 6, "shifts_whose_sign_they_disagree_on": 0, "other_shifts_within_0.1_eV_of_zero_in_one_or_more": 1, "their_mean_span": "0.16 eV, or 12% of the shifts' mean size"}, "clean_face's_top_atoms'_binding_energies_in_r²SCAN_eV": ["O bonded to 5 Mg, 0.0 Å deep: 533.71", "Mg bonded to 5 O, 0.0 Å deep: 53.87"], "structure": {"about": "In Å, with z along the outward normal. The atoms with lines are numbered, and the rest of the species and the slab's nearest atoms follow.", "cell_ang": [[11.866, 0.0, 0.0], [0.0, 11.866, 0.0], [0.0, 0.0, 19.0]], "atoms": ["O1 0.00 0.00 0.00", "C2 -1.03 -0.04 0.73", "O3 0.09 -2.46 0.02", "C4 -1.70 1.25 1.07", "C5 -1.56 -1.28 1.18", "Mg6 -0.02 0.19 -2.24", "C -1.00 -2.46 0.77", "C -1.53 -3.81 1.07", "H -1.93 1.75 0.12", "H -0.99 1.90 1.59", "H -2.60 1.13 1.67", "H -2.45 -1.30 1.80", "H -0.77 -4.41 1.57", "H -2.43 -3.76 1.68", "H -1.74 -4.30 0.11", "H 0.33 -1.47 -0.12", "O 1.46 1.67 -2.31", "O -1.53 1.67 -2.29", "O 1.47 -1.31 -2.30", "O -1.53 -1.31 -2.31", "O -0.03 0.18 -4.40", "Mg -0.02 -2.80 -2.29", "O -1.52 -4.29 -2.28", "Mg -0.03 3.14 -2.34", "Mg 2.93 0.18 -2.34", "Mg -3.00 0.17 -2.36", "Mg 1.45 1.65 -4.41", "Mg -1.51 1.65 -4.41", "Mg 1.44 -1.30 -4.40", "Mg -1.50 -1.30 -4.40", "Mg -3.00 3.15 -2.35", "Mg -3.00 -5.76 -2.35", "Mg -3.00 -2.78 -2.35", "O 1.46 -4.29 -2.31", "Mg -0.02 -5.76 -2.35", "O -4.48 1.66 -2.29"]}, "run_times": ["the ground state of a slab in VASP, in PBEsol and then r²SCAN and then HSE06, with its answer to a field (111 atoms): 945 s on 16 vCPUs (AMD EPYC).", "a core hole of a slab in VASP, in PBEsol and then r²SCAN and then HSE06, 6 runs (111 atoms): 371 to 457 s each on 16 vCPUs (AMD EPYC, Intel Xeon)."]}